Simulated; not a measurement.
{"formula": "Ti6NiPt5", "space_group": "C2/m", "property": "electric field gradients and quadrupole couplings", "method": {"name": "r²SCAN", "program": "our DFT code", "known_error": "These runs use our DFT code's usual PAW data, as the ground state did."}, "notes": ["The gradients are for atoms at rest. Vzz is the tensor's principal value of largest size. A coupling is the size of eQVzz/h, for the isotope's tabulated quadrupole moment Q (Stone, IAEA, INDC(NDS)-0833, 2021). A site's number counts its element's sites in the structure's order.", "Spin–orbit coupling is left out, which can move the gradients at and beside Pt. In our tests it moved some heavy elements' by next to nothing, and Bi's in Bi₂Se₃ by over half.", "The gradients are those of the magnetic state, whose order, uneven filling of the orbitals or slight distortion can give a site a gradient or an asymmetry that the structure's symmetry forbids. Where it makes a site's atoms differ, the largest is given. An NQR line leaves out the hyperfine field of that order, which would split it.", "The remaining notes are on the crystal's structure and ground state.", "r²SCAN can give a metal moments that are too large, or that the real one lacks, and can choose the wrong order."], "caution": "Some of these results are doubtful; see the notes after them.", "structure": {"cell": {"a": 13.572, "b": 5.601, "c": 4.753, "beta": 91.57}, "sites": [["Ti", "4g", 0, 0.2456, 0], ["Ti", "8j", 0.1644, 0.2474, 0.6645], ["Ni", "2c", 0, 0, 0.5], ["Pt", "2d", 0, 0.5, 0.5], ["Pt", "4i", 0.1646, 0, 0.1716], ["Pt", "4i", 0.3332, 0, 0.8335]], "relaxed_in": "r²SCAN", "starting_structure": "a calculated one from the Alexandria database"}, "values": {"sites": {"Ti1": {"Vzz_1e21_V_per_m2": 0.87, "asymmetry": 0.73, "isotope": "49Ti", "quadrupole_coupling_size_MHz": 5.19, "highest_NQR_line_MHz": 1.05}, "Ti2": {"Vzz_1e21_V_per_m2": 0.72, "asymmetry": 0.46, "isotope": "49Ti", "quadrupole_coupling_size_MHz": 4.33, "highest_NQR_line_MHz": 0.908}, "Ni": {"Vzz_1e21_V_per_m2": -1.94, "asymmetry": 0.09, "isotope": "61Ni", "quadrupole_coupling_size_MHz": 7.6, "highest_NQR_line_MHz": 3.8}, "Pt1": {"Vzz_1e21_V_per_m2": -7.69, "asymmetry": 0.68, "Vzz_axis": "at 48° to its shortest bond (to Ti)"}, "Pt2": {"Vzz_1e21_V_per_m2": -7.06, "asymmetry": 0.27, "Vzz_axis": "at 46° to its shortest bond (to Ti)"}, "Pt3": {"Vzz_1e21_V_per_m2": -4.14, "asymmetry": 0.54, "Vzz_axis": "at 48° to its shortest bond (to Ti)"}}}, "ground_state": {"method": "r²SCAN", "program": "our DFT code", "energy_above_hull_meV_per_atom": 36, "magnetic_order": "antiferromagnetic"}, "notes_on_the_results": {"notes": ["At Pt3, a coarser mesh of k-points changes the gradient by 7%.", "By Löwdin's projections in our DFT code, Pt1's d orbitals hold 8.92 electrons, and dxy + dx²−y² − (dxz + dyz)/2 − dz² is +0.01, with z along the axis of Vzz; Pt2's d orbitals hold 8.90 electrons, and dxy + dx²−y² − (dxz + dyz)/2 − dz² is 0.00, with z along the axis of Vzz; Pt3's d orbitals hold 8.91 electrons, and dxy + dx²−y² − (dxz + dyz)/2 − dz² is −0.02, with z along the axis of Vzz. These counts move charge from anions to cations, so they compare only between sites with like neighbours, and to about 0.03 electron. A positive imbalance makes Vzz more positive, but uneven p orbitals, which aren't counted, often outweigh it.", "The gradient at Pt1, Pt2 and Pt3 is what is left of large parts that cancel.", "The gradient at Ni is less sure than the known error says. In our repeats of gradients over 0.3 × 10²¹ V/m² that passed our other checks, our DFT code's and VASP's sizes differed by over a quarter at 17 of 48 sites of Ni, against 4% of the sites of most other elements.", "At Ti1, Ti2 and Ni, a coarser mesh of k-points may change the gradient by up to a quarter, or by 0.04 × 10²¹ V/m² where it is small.", "We haven't compared a gradient at Pt1, Pt2 and Pt3 with measurement, so the known error doesn't cover it."]}, "run_times": {"this_property": ["Our DFT code, r²SCAN single point with electric field gradients (24 atoms, 576 k-points, spin-polarised): 3.2 min on 16 vCPUs (Intel Xeon).", "Our DFT code, r²SCAN single point with electric field gradients on a coarser k-mesh as a check (24 atoms, 270 k-points, spin-polarised): 3.6 min on 16 vCPUs (Intel Xeon).", "Our DFT code, r²SCAN single point (24 atoms, 288 k-points, spin-polarised): 2.5 min on 16 vCPUs (Intel Xeon).", "Together these used 2.5 vCPU-hours."]}}